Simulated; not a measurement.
{"formula": "MnSbSe2Br", "space_group": "Pnma", "property": "effective masses", "method": {"name": "r²SCAN+rVV10 without spin–orbit coupling or phonons, as the bare bands' conductivity masses, averaged over each edge's carriers at 300 K", "program": "The DFT code and BoltzTraP2 26.3.1", "known_error": "We have no test on magnets, whose masses depend strongly on the functional."}, "notes": ["A carrier's mass is the harmonic mean over directions.", "The distance to the next band is the least at one k-point, among the states within 0.1 eV of the edge.", "The masses are averaged over magnetic domains.", "Spin–orbit coupling on its heavy atoms can change the masses markedly.", "The moments are held in their order, which a real crystal may have lost at 300 K. Another order, even of nearly the same energy, can halve or double a heavy mass.", "The remaining notes are on the crystal's structure and ground state.", "Without a U, the gap in r²SCAN+rVV10 of a compound with moments on an open d shell can be several times too narrow.", "r²SCAN+rVV10 can choose the wrong magnetic order, or give one to a crystal that really has none."], "values": {"electron_mass_mₑ": 0.4, "electron_masses_by_direction_mₑ": {"along b": 0.17, "along a": 0.92, "along c": 1.7}, "electron_density_of_states_mass_mₑ": 0.67, "effective_density_of_conduction_states_at_300_K_per_cm3": 1.4e+19, "distance_to_the_next_conduction_band_of_its_spin_eV": 0.0, "hole_mass_mₑ": 1.5, "hole_masses_by_direction_mₑ": {"along b": 1.0, "along c": 1.5, "along a": 2.8}, "hole_density_of_states_mass_mₑ": 1.7, "effective_density_of_valence_states_at_300_K_per_cm3": 5.5e+19, "distance_to_the_next_valence_band_of_its_spin_eV": 0.02}, "structure": {"cell": {"a": 9.896, "b": 3.964, "c": 12.817}, "sites": [["Mn", "4c", 0.0032, 0.25, 0.2359], ["Sb", "4c", 0.3124, 0.25, 0.9621], ["Se", "4c", 0.0558, 0.25, 0.6168], ["Se", "4c", 0.2463, 0.25, 0.3219], ["Br", "4c", 0.4338, 0.25, 0.6108]], "relaxed_in": "r²SCAN+rVV10", "starting_structure": "a measured one from the Crystallography Open Database"}, "ground_state": {"method": "r²SCAN+rVV10", "program": "dft", "energy_above_hull_meV_per_atom": 0, "magnetic_order": "antiferromagnetic"}, "notes_on_the_results": {"notes": ["The magnetic cell is twice as large as the crystal's primitive cell. That folds the bands, so the next band can be the same one, brought from another wavevector."]}, "run_times": {"this_property": ["r²SCAN+rVV10 single point with band energies, 10 runs (40 atoms, 54 k-points, spin-polarised): from 1.9 min (bands at 24 k-points) to 5.7 min (bands at 160 k-points) on 16 vCPUs (AMD EPYC), summing to 44 min.", "BoltzTraP2, band interpolation and Boltzmann transport (40 atoms, 20 bands, 678 irreducible k-points): 10 s on 4 vCPUs (AMD EPYC).", "Together these used 12 vCPU-hours."]}}